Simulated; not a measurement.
{"formula": "SrHgF6", "space_group": "R-3m", "property": "refractive index and optical absorption", "method": {"name": "r²SCAN by independent particles, moved to HSE06's gap, without excitons, local fields, phonons or spin–orbit coupling", "program": "dft", "known_error": "We have no test on magnets, and in our tests on 54 other crystals with direct gaps over 1.2 eV, it missed the refractive index measured below the gap by 3% on average."}, "notes": ["The onsets share the error of HSE06's gap. We have no test on such magnets, and in our tests on 44 magnetic insulators of 3d metals HSE06 missed the measured gap by 0.7 eV on average.", "The remaining notes are on the crystal's structure and ground state.", "r²SCAN can choose the wrong magnetic order, or give one to a crystal that really has none."], "caution": "Some of these results are doubtful; see the notes after them.", "structure": {"cell": {"a": 7.335, "c": 7.259}, "sites": [["Sr", "3a", 0, 0, 0], ["Hg", "3b", 0, 0, 0.5], ["F", "18h", 0.1213, 0.8787, 0.6915]], "relaxed_in": "r²SCAN", "starting_structure": "a calculated one from the Alexandria database"}, "values": {"refractive_index_at_long_wavelengths": 2.36, "electronic_permittivity": 5.57, "refractive_index_at_589_nm": 3.49, "refractive_index_at_589_nm_by_polarisation": {"across c": 3.01, "along c": 4.3}, "birefringence_at_long_wavelengths": 0.617, "birefringence_at_589_nm": 1.294, "abbe_number": null, "onset_of_direct_absorption_at_1_per_μm_eV": 2.35, "onset_above_band_gap_eV": 0.05, "onset_of_direct_absorption_at_10_per_μm_eV": 2.36, "direct_absorption_at_589_nm_per_μm": 0, "efficiency_of_an_ideal_solar_cell_0.5_μm_thick_by_direct_absorption_percent": 15.0}, "ground_state": {"method": "r²SCAN", "program": "dft", "energy_above_hull_meV_per_atom": 55, "magnetic_order": "antiferromagnetic"}, "notes_on_the_results": {"notes": ["Every transition is moved up by 1.29 eV, which makes the least direct gap 2.35 eV, as in HSE06. The band gap in HSE06 is 2.30 eV, and without phonons nothing is absorbed between the two.", "The transition across r²SCAN's least direct gap is weak: its Kane energy 2|p|²/m is 0.70 eV, as a mean over polarisations (0.53 across c and 1.0 along c). Several states lie at each end, and the Kane energy is summed over those at one end. The first transition at that point whose mean Kane energy is 1 eV or more lies 2.80 eV higher. But absorption is strong just above that gap, so the transition across the least direct gap doesn't describe the edge.", "Up to 9 eV, the mean ε₂, smoothed by 0.1 eV, has peaks of 28 at 2.5 eV, 4.9 at 4.1 eV and 2.6 at 5.1 eV.", "The mean index doesn't rise from 656 nm to 486, where it is 3.03 and 2.68, so it has no Abbe number.", "Sunlight (AM1.5G) offers 9.0 mA/cm² above the band gap of 2.30 eV, of which a film 500 nm thick on a mirror, with no reflection at its front, absorbs 8.2. With only the radiative loss of a perfect absorber with that gap, a film's efficiency would be 15.0%. That is as uncertain as the absorption near the edge.", "The shift exceeds the gap that it corrects, so the strength of the absorption near the edge is uncertain. Where that absorption is strong, the index is uncertain too, even at long wavelengths. In a magnet one shift for all transitions is crude, and those within an ion's own shell, which colour many such crystals, are missing. If p, d or f levels of Hg form a band edge, spin–orbit coupling mixes them, which can brighten a weak or forbidden transition, though not one that parity forbids.", "The remaining notes are on the crystal's structure and ground state.", "At its size, the gap in r²SCAN is typically 20 to 40% too narrow, by our tests, and can be under half the real one."]}, "run_times": {"this_property": ["HSE06 single point with band energies (32 atoms, 25 k-points, bands at 3 k-points, spin-polarised): 90 s on 32 vCPUs (Intel Xeon).", "r²SCAN single point with independent-particle optics (32 atoms, 108 k-points, 260 bands, k·p interpolation between the k-points, spin-polarised): 90 s on 16 vCPUs (Intel Xeon).", "r²SCAN single point with independent-particle optics (32 atoms, 108 k-points, 1 k-point for the optics, 61 empty bands, spin-polarised): 47 s on 16 vCPUs (Intel Xeon).", "Together these used 85 vCPU-minutes."]}}